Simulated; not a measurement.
{"formula": "RhPtBi6", "space_group": "C2/m", "property": "Bader charges", "method": {"name": "r²SCAN+rVV10, with Bader's analysis of the density", "program": "our DFT code", "known_error": "In our tests on over 100 crystals, our DFT code's and VASP's mean charges of an element differed by 0.01 e in the median, and by about 0.3 e at most, in perchlorates, where our DFT code's match a calculation with all the electrons."}, "notes": ["Sites are numbered by element in the order of the structure's list, and are given only where an element's atoms differ by 0.05 e or more.", "A Bader charge is not an oxidation state: in a salt it's usually smaller, and in an alloy it also counts how the atoms share the space.", "Our own script averages the atoms' charges, and gives any maximum of the density on a bond between two like atoms of a non-metal or metalloid to those atoms.", "Electrons between the atoms, as in an electride, count as an atom's unless the density has a maximum there.", "The values leave out spin–orbit coupling."], "values": {"mean_charges_e": {"Rh": -0.57, "Pt": -0.85, "Bi": 0.24}, "charges_of_unlike_sites_e": {"Bi1": 0.29, "Bi2": 0.18, "Bi3": 0.24, "Bi4": 0.24}, "mean_basin_volumes_Å3": {"Rh": 20.8, "Pt": 24.6, "Bi": 30.8}}, "structure": {"cell": {"a": 13.79, "b": 9.754, "c": 9.75, "beta": 135}, "sites": [["Rh", "4e", 0.25, 0.25, 0], ["Pt", "4f", 0.25, 0.25, 0.5], ["Bi", "4i", 0.1563, 0, 0.3121], ["Bi", "4i", 0.1697, 0, 0.012], ["Bi", "8j", 0.0031, 0.343, 0.8403], ["Bi", "8j", 0.1569, 0.1629, 0.6599]], "relaxed_in": "r²SCAN+rVV10", "starting_structure": "a calculated one from the Alexandria database"}, "ground_state": {"method": "r²SCAN+rVV10", "program": "our DFT code", "energy_above_hull_meV_per_atom": 31, "magnetic_order": "none"}, "run_times": {"this_property": ["Our DFT code, r²SCAN+rVV10 single point with Bader charges (16 atoms, 192 k-points): 39 s on 16 vCPUs (Intel Xeon)."]}}